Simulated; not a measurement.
{"series": "exchange with a surface group, as the face changes (reaction: Ga(CH₃)₃(g) + H* → Ga(CH₃)₂* + CH₄(g); crystal: Ge; cover of the other sites: H; at a surface Ge atom)", "what_changes": "the face", "about": "These values are gathered from the members' own records, and the series may have further members that aren't given here. A pair of members is compared in the methods that have both. The methods disagree on it if two put it in opposite orders, each by more than any stated margin, and it's otherwise too close to tell if one is within that margin. Signs are counted likewise. A percentage is null where the mean size is within the margin. Agreement between methods doesn't show that they're right.", "quantities": [{"quantity": "the barrier from the lowest earlier minimum on the surface to the saddle, in eV", "methods_and_checks": ["Plane-wave PAW DFT on slabs in the DFT code, with no zero-point terms. A learned potential proposed the structures, r²SCAN+rVV10 converged them, and any other method is a single point on those. This sort of step hasn't been checked against measurements. Where 17 of our saddles' energies from the gas were set against experiments, mostly for small molecules on silicon and metals, r²SCAN+rVV10 was off by 0.38 eV on average (70% of their mean size), and too low in 16. On the same structures the error was 0.30 eV (55%) in rev-vdW-DF2, 0.28 eV (51%) in RPBE. RPBE has no dispersion term, so can put a state that dispersion binds, as it does a large adsorbed molecule, far too high. The methods' agreement is therefore also counted without it. A value “on a cluster” is a hybrid's on the slab, corrected to the named method on a cluster that is cut from it, and so isn't independent of that hybrid's."], "members": [{"member": "(001)-2×1", "r²SCAN+rVV10": 0.85, "CCSD(T) on a cluster": 1.11, "HSE06-D3(BJ)": 0.9, "rev-vdW-DF2": 0.79, "RPBE": 0.92, "ωB97M-V": 1.18}, {"member": "(110)", "r²SCAN+rVV10": 1.03, "CCSD(T) on a cluster": 1.31, "HSE06-D3(BJ)": 1.1, "rev-vdW-DF2": 0.99, "RPBE": 1.16, "ωB97M-V": 1.37}, {"member": "(111)", "r²SCAN+rVV10": 0.93, "CCSD(T) on a cluster": 1.17, "HSE06-D3(BJ)": 0.99, "rev-vdW-DF2": 0.89, "RPBE": 1.12, "ωB97M-V": 1.25}], "agreement": {"margin": 0.03, "all methods but CCSD(T) on a cluster and RPBE": {"on_each_member's_sign": {"agree": 3, "disagree": 0}, "on_each_pair's_order": {"agree": 3, "disagree": 0}}, "all methods": {"on_each_member's_sign": {"agree": 3, "disagree": 0}, "on_each_pair's_order": {"agree": 3, "disagree": 0}}, "HSE06-D3(BJ) against r²SCAN+rVV10": {"on_each_member's_sign": {"agree": 3, "disagree": 0}, "on_each_pair's_order": {"agree": 3, "disagree": 0}, "mean_difference": 0.06, "mean_absolute_difference_as_percent_of_the_mean_size": 6.4, "mean_absolute_difference_in_changes_between_members_as_percent_of_their_mean_size": 11.1}, "rev-vdW-DF2 against r²SCAN+rVV10": {"on_each_member's_sign": {"agree": 3, "disagree": 0}, "on_each_pair's_order": {"agree": 3, "disagree": 0}, "mean_difference": -0.0467, "mean_absolute_difference_as_percent_of_the_mean_size": 5.0, "mean_absolute_difference_in_changes_between_members_as_percent_of_their_mean_size": 11.1}, "ωB97M-V against r²SCAN+rVV10": {"on_each_member's_sign": {"agree": 3, "disagree": 0}, "on_each_pair's_order": {"agree": 3, "disagree": 0}, "mean_difference": 0.33, "mean_absolute_difference_as_percent_of_the_mean_size": 35.2, "mean_absolute_difference_in_changes_between_members_as_percent_of_their_mean_size": 11.1}, "CCSD(T) on a cluster against r²SCAN+rVV10": {"on_each_member's_sign": {"agree": 3, "disagree": 0}, "on_each_pair's_order": {"agree": 3, "disagree": 0}, "mean_difference": 0.26, "mean_absolute_difference_as_percent_of_the_mean_size": 27.8, "mean_absolute_difference_in_changes_between_members_as_percent_of_their_mean_size": 22.2}, "RPBE against r²SCAN+rVV10": {"on_each_member's_sign": {"agree": 3, "disagree": 0}, "on_each_pair's_order": {"agree": 3, "disagree": 0}, "mean_difference": 0.13, "mean_absolute_difference_as_percent_of_the_mean_size": 13.9, "mean_absolute_difference_in_changes_between_members_as_percent_of_their_mean_size": 66.7}}}, {"quantity": "the largest rise on the whole way from the reactants to the products, any desorption included, in eV", "methods_and_checks": ["Plane-wave PAW DFT on slabs in the DFT code, with no zero-point terms. A learned potential proposed the structures, r²SCAN+rVV10 converged them, and any other method is a single point on those. This sort of step hasn't been checked against measurements. Where 17 of our saddles' energies from the gas were set against experiments, mostly for small molecules on silicon and metals, r²SCAN+rVV10 was off by 0.38 eV on average (70% of their mean size), and too low in 16. On the same structures the error was 0.30 eV (55%) in rev-vdW-DF2, 0.28 eV (51%) in RPBE. RPBE has no dispersion term, so can put a state that dispersion binds, as it does a large adsorbed molecule, far too high. The methods' agreement is therefore also counted without it. A value “on a cluster” is a hybrid's on the slab, corrected to the named method on a cluster that is cut from it, and so isn't independent of that hybrid's."], "members": [{"member": "(001)-2×1", "r²SCAN+rVV10": 0.85, "CCSD(T) on a cluster": 1.11, "HSE06-D3(BJ)": 0.9, "rev-vdW-DF2": 0.79, "RPBE": 1.19, "ωB97M-V": 1.18}, {"member": "(110)", "r²SCAN+rVV10": 1.03, "CCSD(T) on a cluster": 1.31, "HSE06-D3(BJ)": 1.1, "rev-vdW-DF2": 0.99, "RPBE": 1.39, "ωB97M-V": 1.37}, {"member": "(111)", "r²SCAN+rVV10": 0.93, "CCSD(T) on a cluster": 1.17, "HSE06-D3(BJ)": 0.99, "rev-vdW-DF2": 0.89, "RPBE": 1.31, "ωB97M-V": 1.25}], "agreement": {"margin": 0.03, "all methods but CCSD(T) on a cluster and RPBE": {"on_each_member's_sign": {"agree": 3, "disagree": 0}, "on_each_pair's_order": {"agree": 3, "disagree": 0}}, "all methods": {"on_each_member's_sign": {"agree": 3, "disagree": 0}, "on_each_pair's_order": {"agree": 3, "disagree": 0}}, "HSE06-D3(BJ) against r²SCAN+rVV10": {"on_each_member's_sign": {"agree": 3, "disagree": 0}, "on_each_pair's_order": {"agree": 3, "disagree": 0}, "mean_difference": 0.06, "mean_absolute_difference_as_percent_of_the_mean_size": 6.4, "mean_absolute_difference_in_changes_between_members_as_percent_of_their_mean_size": 11.1}, "rev-vdW-DF2 against r²SCAN+rVV10": {"on_each_member's_sign": {"agree": 3, "disagree": 0}, "on_each_pair's_order": {"agree": 3, "disagree": 0}, "mean_difference": -0.0467, "mean_absolute_difference_as_percent_of_the_mean_size": 5.0, "mean_absolute_difference_in_changes_between_members_as_percent_of_their_mean_size": 11.1}, "ωB97M-V against r²SCAN+rVV10": {"on_each_member's_sign": {"agree": 3, "disagree": 0}, "on_each_pair's_order": {"agree": 3, "disagree": 0}, "mean_difference": 0.33, "mean_absolute_difference_as_percent_of_the_mean_size": 35.2, "mean_absolute_difference_in_changes_between_members_as_percent_of_their_mean_size": 11.1}, "CCSD(T) on a cluster against r²SCAN+rVV10": {"on_each_member's_sign": {"agree": 3, "disagree": 0}, "on_each_pair's_order": {"agree": 3, "disagree": 0}, "mean_difference": 0.26, "mean_absolute_difference_as_percent_of_the_mean_size": 27.8, "mean_absolute_difference_in_changes_between_members_as_percent_of_their_mean_size": 22.2}, "RPBE against r²SCAN+rVV10": {"on_each_member's_sign": {"agree": 3, "disagree": 0}, "on_each_pair's_order": {"agree": 3, "disagree": 0}, "mean_difference": 0.36, "mean_absolute_difference_as_percent_of_the_mean_size": 38.4, "mean_absolute_difference_in_changes_between_members_as_percent_of_their_mean_size": 22.2}}}, {"quantity": "the saddle's energy from the gas, in eV", "methods_and_checks": ["Plane-wave PAW DFT on slabs in the DFT code, with no zero-point terms. A learned potential proposed the structures, r²SCAN+rVV10 converged them, and any other method is a single point on those. This sort of step hasn't been checked against measurements. Where 17 of our saddles' energies from the gas were set against experiments, mostly for small molecules on silicon and metals, r²SCAN+rVV10 was off by 0.38 eV on average (70% of their mean size), and too low in 16. On the same structures the error was 0.30 eV (55%) in rev-vdW-DF2, 0.28 eV (51%) in RPBE. RPBE has no dispersion term, so can put a state that dispersion binds, as it does a large adsorbed molecule, far too high. The methods' agreement is therefore also counted without it. A value “on a cluster” is a hybrid's on the slab, corrected to the named method on a cluster that is cut from it, and so isn't independent of that hybrid's."], "members": [{"member": "(001)-2×1", "r²SCAN+rVV10": 0.38, "CCSD(T) on a cluster": 0.6, "HSE06-D3(BJ)": 0.32, "rev-vdW-DF2": 0.39, "RPBE": 1.19, "ωB97M-V": 0.69}, {"member": "(110)", "r²SCAN+rVV10": 0.59, "CCSD(T) on a cluster": 0.85, "HSE06-D3(BJ)": 0.56, "rev-vdW-DF2": 0.6, "RPBE": 1.39, "ωB97M-V": 0.92}, {"member": "(111)", "r²SCAN+rVV10": 0.52, "CCSD(T) on a cluster": 0.74, "HSE06-D3(BJ)": 0.45, "rev-vdW-DF2": 0.51, "RPBE": 1.31, "ωB97M-V": 0.84}], "agreement": {"margin": 0.03, "all methods but CCSD(T) on a cluster and RPBE": {"on_each_member's_sign": {"agree": 3, "disagree": 0}, "on_each_pair's_order": {"agree": 3, "disagree": 0}}, "all methods": {"on_each_member's_sign": {"agree": 3, "disagree": 0}, "on_each_pair's_order": {"agree": 3, "disagree": 0}}, "HSE06-D3(BJ) against r²SCAN+rVV10": {"on_each_member's_sign": {"agree": 3, "disagree": 0}, "on_each_pair's_order": {"agree": 3, "disagree": 0}, "mean_difference": -0.0533, "mean_absolute_difference_as_percent_of_the_mean_size": 10.7, "mean_absolute_difference_in_changes_between_members_as_percent_of_their_mean_size": 19.0}, "rev-vdW-DF2 against r²SCAN+rVV10": {"on_each_member's_sign": {"agree": 3, "disagree": 0}, "on_each_pair's_order": {"agree": 3, "disagree": 0}, "mean_difference": 0.00333, "mean_absolute_difference_as_percent_of_the_mean_size": 2.0, "mean_absolute_difference_in_changes_between_members_as_percent_of_their_mean_size": 9.5}, "ωB97M-V against r²SCAN+rVV10": {"on_each_member's_sign": {"agree": 3, "disagree": 0}, "on_each_pair's_order": {"agree": 3, "disagree": 0}, "mean_difference": 0.32, "mean_absolute_difference_as_percent_of_the_mean_size": 64.4, "mean_absolute_difference_in_changes_between_members_as_percent_of_their_mean_size": 9.5}, "CCSD(T) on a cluster against r²SCAN+rVV10": {"on_each_member's_sign": {"agree": 3, "disagree": 0}, "on_each_pair's_order": {"agree": 3, "disagree": 0}, "mean_difference": 0.233, "mean_absolute_difference_as_percent_of_the_mean_size": 47.0, "mean_absolute_difference_in_changes_between_members_as_percent_of_their_mean_size": 19.0}, "RPBE against r²SCAN+rVV10": {"on_each_member's_sign": {"agree": 3, "disagree": 0}, "on_each_pair's_order": {"agree": 3, "disagree": 0}, "mean_difference": 0.8, "mean_absolute_difference_as_percent_of_the_mean_size": 161.1, "mean_absolute_difference_in_changes_between_members_as_percent_of_their_mean_size": 9.5}}}, {"quantity": "the adsorption energy, in eV", "methods_and_checks": ["Plane-wave PAW DFT on slabs in the DFT code, with no zero-point terms. A learned potential proposed the structures, r²SCAN+rVV10 converged them, and any other method is a single point on those. This sort of step hasn't been checked against measurements. Where 17 of our saddles' energies from the gas were set against experiments, mostly for small molecules on silicon and metals, r²SCAN+rVV10 was off by 0.38 eV on average (70% of their mean size), and too low in 16. On the same structures the error was 0.30 eV (55%) in rev-vdW-DF2, 0.28 eV (51%) in RPBE. RPBE has no dispersion term, so can put a state that dispersion binds, as it does a large adsorbed molecule, far too high. The methods' agreement is therefore also counted without it. A value “on a cluster” is a hybrid's on the slab, corrected to the named method on a cluster that is cut from it, and so isn't independent of that hybrid's."], "members": [{"member": "(001)-2×1", "r²SCAN+rVV10": -0.47, "CCSD(T) on a cluster": -0.51, "HSE06-D3(BJ)": -0.58, "rev-vdW-DF2": -0.41, "RPBE": 0.27, "ωB97M-V": -0.49}, {"member": "(110)", "r²SCAN+rVV10": -0.43, "CCSD(T) on a cluster": -0.46, "HSE06-D3(BJ)": -0.54, "rev-vdW-DF2": -0.39, "RPBE": 0.23, "ωB97M-V": -0.45}, {"member": "(111)", "r²SCAN+rVV10": -0.41, "CCSD(T) on a cluster": -0.43, "HSE06-D3(BJ)": -0.54, "rev-vdW-DF2": -0.38, "RPBE": 0.19, "ωB97M-V": -0.41}], "agreement": {"margin": 0.03, "all methods but CCSD(T) on a cluster and RPBE": {"on_each_member's_sign": {"agree": 3, "disagree": 0}, "on_each_pair's_order": {"agree": 0, "disagree": 0, "too_close_to_tell": 3}}, "all methods": {"on_each_member's_sign": {"agree": 0, "disagree": 3}, "on_each_pair's_order": {"agree": 0, "disagree": 3}}, "HSE06-D3(BJ) against r²SCAN+rVV10": {"on_each_member's_sign": {"agree": 3, "disagree": 0}, "on_each_pair's_order": {"agree": 2, "disagree": 0, "too_close_to_tell": 1}, "mean_difference": -0.117, "mean_absolute_difference_as_percent_of_the_mean_size": 26.7, "mean_absolute_difference_in_changes_between_members_as_percent_of_their_mean_size": 33.3}, "rev-vdW-DF2 against r²SCAN+rVV10": {"on_each_member's_sign": {"agree": 3, "disagree": 0}, "on_each_pair's_order": {"agree": 0, "disagree": 0, "too_close_to_tell": 3}, "mean_difference": 0.0433, "mean_absolute_difference_as_percent_of_the_mean_size": 9.9, "mean_absolute_difference_in_changes_between_members_as_percent_of_their_mean_size": 50.0}, "ωB97M-V against r²SCAN+rVV10": {"on_each_member's_sign": {"agree": 3, "disagree": 0}, "on_each_pair's_order": {"agree": 2, "disagree": 0, "too_close_to_tell": 1}, "mean_difference": -0.0133, "mean_absolute_difference_as_percent_of_the_mean_size": 3.1, "mean_absolute_difference_in_changes_between_members_as_percent_of_their_mean_size": 33.3}, "CCSD(T) on a cluster against r²SCAN+rVV10": {"on_each_member's_sign": {"agree": 3, "disagree": 0}, "on_each_pair's_order": {"agree": 2, "disagree": 0, "too_close_to_tell": 1}, "mean_difference": -0.03, "mean_absolute_difference_as_percent_of_the_mean_size": 6.9, "mean_absolute_difference_in_changes_between_members_as_percent_of_their_mean_size": 33.3}, "RPBE against r²SCAN+rVV10": {"on_each_member's_sign": {"agree": 0, "disagree": 3}, "on_each_pair's_order": {"agree": 0, "disagree": 2, "too_close_to_tell": 1}, "mean_difference": 0.667, "mean_absolute_difference_as_percent_of_the_mean_size": 152.7, "mean_absolute_difference_in_changes_between_members_as_percent_of_their_mean_size": 233.3}}}, {"quantity": "the reaction energy, in eV", "methods_and_checks": ["Plane-wave PAW DFT on slabs in the DFT code, with no zero-point terms. A learned potential proposed the structures, r²SCAN+rVV10 converged them, and any other method is a single point on those. This sort of step hasn't been checked against measurements. Where 17 of our saddles' energies from the gas were set against experiments, mostly for small molecules on silicon and metals, r²SCAN+rVV10 was off by 0.38 eV on average (70% of their mean size), and too low in 16. On the same structures the error was 0.30 eV (55%) in rev-vdW-DF2, 0.28 eV (51%) in RPBE. RPBE has no dispersion term, so can put a state that dispersion binds, as it does a large adsorbed molecule, far too high. The methods' agreement is therefore also counted without it. A value “on a cluster” is a hybrid's on the slab, corrected to the named method on a cluster that is cut from it, and so isn't independent of that hybrid's."], "members": [{"member": "(001)-2×1", "r²SCAN+rVV10": -1.14, "CCSD(T) on a cluster": -1.15, "HSE06-D3(BJ)": -1.28, "rev-vdW-DF2": -1.16, "RPBE": -0.84, "ωB97M-V": -1.08}, {"member": "(110)", "r²SCAN+rVV10": -1.07, "CCSD(T) on a cluster": -1.08, "HSE06-D3(BJ)": -1.2, "rev-vdW-DF2": -1.07, "RPBE": -0.69, "ωB97M-V": -1.02}, {"member": "(111)", "r²SCAN+rVV10": -1.11, "CCSD(T) on a cluster": -1.13, "HSE06-D3(BJ)": -1.26, "rev-vdW-DF2": -1.13, "RPBE": -0.79, "ωB97M-V": -1.07}], "agreement": {"margin": 0.03, "all methods but CCSD(T) on a cluster and RPBE": {"on_each_member's_sign": {"agree": 3, "disagree": 0}, "on_each_pair's_order": {"agree": 2, "disagree": 0, "too_close_to_tell": 1}}, "all methods": {"on_each_member's_sign": {"agree": 3, "disagree": 0}, "on_each_pair's_order": {"agree": 2, "disagree": 0, "too_close_to_tell": 1}}, "HSE06-D3(BJ) against r²SCAN+rVV10": {"on_each_member's_sign": {"agree": 3, "disagree": 0}, "on_each_pair's_order": {"agree": 2, "disagree": 0, "too_close_to_tell": 1}, "mean_difference": -0.14, "mean_absolute_difference_as_percent_of_the_mean_size": 12.7, "mean_absolute_difference_in_changes_between_members_as_percent_of_their_mean_size": 28.6}, "rev-vdW-DF2 against r²SCAN+rVV10": {"on_each_member's_sign": {"agree": 3, "disagree": 0}, "on_each_pair's_order": {"agree": 2, "disagree": 0, "too_close_to_tell": 1}, "mean_difference": -0.0133, "mean_absolute_difference_as_percent_of_the_mean_size": 1.2, "mean_absolute_difference_in_changes_between_members_as_percent_of_their_mean_size": 28.6}, "ωB97M-V against r²SCAN+rVV10": {"on_each_member's_sign": {"agree": 3, "disagree": 0}, "on_each_pair's_order": {"agree": 2, "disagree": 0, "too_close_to_tell": 1}, "mean_difference": 0.05, "mean_absolute_difference_as_percent_of_the_mean_size": 4.5, "mean_absolute_difference_in_changes_between_members_as_percent_of_their_mean_size": 28.6}, "CCSD(T) on a cluster against r²SCAN+rVV10": {"on_each_member's_sign": {"agree": 3, "disagree": 0}, "on_each_pair's_order": {"agree": 2, "disagree": 0, "too_close_to_tell": 1}, "mean_difference": -0.0133, "mean_absolute_difference_as_percent_of_the_mean_size": 1.2, "mean_absolute_difference_in_changes_between_members_as_percent_of_their_mean_size": 14.3}, "RPBE against r²SCAN+rVV10": {"on_each_member's_sign": {"agree": 3, "disagree": 0}, "on_each_pair's_order": {"agree": 2, "disagree": 0, "too_close_to_tell": 1}, "mean_difference": 0.333, "mean_absolute_difference_as_percent_of_the_mean_size": 30.1, "mean_absolute_difference_in_changes_between_members_as_percent_of_their_mean_size": 114.3}}}]}